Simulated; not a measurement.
{"formula": "ScSiTe3", "space_group": "P-31m", "property": "point defect", "of": {"defect": "I on Te's site"}, "method": {"name": "r²SCAN+rVV10 supercell at one k-point, searched from several starting structures in PBEsol, corrected for its size, and set against HSE06's band edges", "program": "VASP 6.6.1, with our DFT code for the band edges and the permittivity, and pydefect 0.10.1 for the correction", "known_error": "Twenty donors' levels were 0.15 eV from measured ones on average, but the seven deeper than 0.1 eV were 0.4 off and the worst 1.4; formation energies were 0.5 eV off for Schottky and Frenkel pairs, nearly all in halides, and a like calculation of neutral oxygen vacancies was 0.8 eV off."}, "notes": ["Charges from +1 to −1 were calculated, in a supercell of 50 atoms whose images lie 10.0 Å apart. There, at one mean-value k-point, away from Γ, VASP relaxed ten defect structures with PBEsol, and then, with r²SCAN+rVV10, the best at each charge that the defect held. A relaxation stops, often at its first step in the second functional, once it is predicted to gain under 4 meV more in the first or 8 meV in the second, and that gain is counted. One that runs out of steps may have up to 50 meV left. The size correction (after Kumagai and Oba) uses a static permittivity of 7.0 to 15.7 by axis.", "I₂ is taken as no richer than at 1000 K and 1 bar, and all else is at 0 K.", "Only the nearest neighbours are listed, so longer bonds may be left out.", "The remaining notes are on the crystal's structure and ground state.", "Without spin–orbit coupling, a narrow gap in r²SCAN+rVV10 of a compound of Sb, Te, Hg or Tl can be too wide as well as too narrow.", "With spin–orbit coupling a gap in r²SCAN+rVV10 is usually too narrow, so it needn't be nearer the real one than the gap without."], "caution": "Some of these results are doubtful; see the notes after them.", "values": {"host_band_gap_eV": 1.24, "stable_charges": [1, 0], "transition_levels": [{"charges": "+1/0", "above_valence_band_eV": 1.19, "below_conduction_band_eV": 0.05, "kind": "shallow donor"}], "formation_energy_with_fermi_level_at_valence_band_top_eV": {"+1": 0.24, "0": 1.43}, "formation_energy_with_fermi_level_in_mid_gap_eV": 0.86, "growth_for_these_energies": {"favours_the_defect": "most", "chemical_potentials_from_elements_at_0_K_eV": {"I": -1.06, "Te": -0.28}, "in_equilibrium_with": ["I₂ gas at 1000 K and 1 bar", "elemental Si", "solid Sc₂Te₃ from the Materials Project"]}}, "structure": {"cell": {"a": 7.023, "c": 7.161}, "sites": [["Sc", "2c", "1/3", "2/3", 0], ["Si", "2e", 0, 0, 0.1596], ["Te", "6k", 0.3433, 0, 0.2591]], "relaxed_in": "r²SCAN+rVV10", "starting_structure": "a guess, made by putting other elements into another crystal's structure, and relaxing or resizing it with learned potentials"}, "ground_state": {"method": "r²SCAN+rVV10", "program": "our DFT code", "energy_above_hull_meV_per_atom": 0, "magnetic_order": "none"}, "notes_on_the_results": {"notes": ["Aligned by the mean electrostatic potential, HSE06's valence-band top lies 0.22 eV below r²SCAN+rVV10's, and its conduction-band bottom 0.20 eV above r²SCAN+rVV10's, whose gap is 0.82 eV with the supercell's settings. These values leave out spin–orbit coupling, which narrows the ground state's gap by 0.24 eV. Unless it is said below, a deep level stays put while those edges move, so its depth changes by that edge's shift.", "The level (+1/0) is shallow: no deeper state of its electron was found by a search that began in PBEsol, and a hydrogen-like model with a calculated band mass of 0.54 free-electron masses binds it by roughly 0.052 eV.", "At a charge of +1, it has 1 Si at 2.63 Å and 2 Sc at 3.09 Å, where Te had 1 Si at 2.51 Å and 2 Sc at 2.96 Å.", "At a charge of −1 the extra electrons spread widely from each of the search's usual starting structures that settled in PBEsol, whose conduction band lies too low. So four distorted starting structures were relaxed again at a k-point where that band lies 0.07 eV higher. None gave a settled structure with those electrons localised in the gap. A DX centre isn't ruled out."]}, "run_times": {"this_property": ["Our DFT code, r²SCAN single point, 2 runs (10 atoms): 10 s (150 k-points) and 14 s (4×4×4 k-mesh) on 4 vCPUs.", "Our DFT code, r²SCAN single point with band energies (10 atoms, 81 k-points, bands at 66 k-points): 8 s on 16 vCPUs (AMD EPYC).", "Our DFT code, r²SCAN single point with band energies, 4 runs (10 atoms): from 11 s (4×4×4 k-mesh, bands at 4 k-points) to 22 s (81 k-points, bands at 35 k-points) on 4 vCPUs, summing to 62 s.", "Our DFT code, HSE06 single point with band energies (10 atoms, 4×4×4 k-mesh, bands at 4 k-points): 1.7 min on 16 vCPUs (AMD EPYC).", "Our DFT code, r²SCAN DFPT Γ-point phonons, permittivity and Born charges with their ground state (10 atoms, 81 k-points, further k-points of its own for the field's response): 59 s on 16 vCPUs (AMD EPYC).", "pydefect, finite-size charge corrections, 9 runs: 2 to 3 s each on 4 vCPUs (AMD EPYC), summing to 19 s.", "Its runs, timed or not, include those on the perfect crystal, and any on an element, but not those behind its hull of competing phases."]}}